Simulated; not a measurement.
{"formula": "Sr2MnTeO6", "space_group": "I4/m", "property": "surface energy and band edges", "of": {"face": "(0 0 1)", "termination": "half a plane of Sr, with O at 0.10 Å beneath it as cut"}, "method": {"name": "r²SCAN+U (U = 1.7 eV on Mn) on a slab, with HSE06 for the band edges that are marked so", "program": "dft", "known_error": "Magnets with a gap are untested, and on ten faces of other crystals ionisation energies were on average 0.8 eV too low in r²SCAN and 0.4 eV off in HSE06, and up to 1.7 and 1.1 too low. No slab in those tests had a U."}, "notes": ["The slab was started in the crystal's magnetic order, and no other was tried at the face.", "The band edges are the crystal's own, and leave out the face's states in the gap.", "The moments are sizes, for each element's outermost atoms, however deep those lie. Each is within a sphere whose radius is about 0.4 of its atom's shortest bond, so a change in that bond at the face changes the value by that alone.", "The cut leaves half of one plane on each side, and a face that ends in a whole plane can have very different values.", "The cut breaks 37.6 Sr–O (2.61 to 3.12 Å) and 6.3 Mn–O (2.14 Å) bonds per nm², for the two new faces together.", "With a U, the d or f electrons at a face may have several states, and no other was sought.", "The slab is bare and stoichiometric. A learned potential (PET-OMat) chose its cut and starting positions, from which r²SCAN+U relaxed it, with its middle held. A reconstruction may have been missed.", "The values leave out spin–orbit coupling.", "The remaining notes are on the crystal's structure and ground state.", "In our tests on oxides of divalent Mn or Ni, the gap in r²SCAN with a U was mostly too narrow, by up to 1.8 eV.", "r²SCAN+U can choose the wrong magnetic order, or give one to a crystal that really has none."], "caution": "Some of these results are doubtful; see the notes after them.", "values": {"surface_energy_J_per_m2": 1.32, "ionisation_energy_eV": 3.14, "electron_affinity_eV": 1.45, "ionisation_energy_hse06_eV": 3.6, "electron_affinity_hse06_eV": 1.12, "gap_at_face_eV": 0.94, "filled_surface_states_above_valence_top_eV": 0.24, "empty_surface_states_below_conduction_bottom_eV": 0.52, "tensile_surface_stress_averaged_over_directions_N_per_m": 0.0, "outer_atoms_move_out_from_slab_middle_A": {"Sr": -0.43}, "moment_within_spheres_of_topmost_atoms_μB": {"Mn": 3.98}, "their_moment_within_spheres_in_the_crystal_μB": {"Mn": 4.18}}, "structure": {"cell": {"a": 5.651, "c": 8.146}, "sites": [["Sr", "4d", 0, 0.5, 0.25], ["Mn", "2a", 0, 0, 0], ["Te", "2b", 0, 0, 0.5], ["O", "4e", 0, 0, 0.2627], ["O", "8h", 0.2168, 0.3093, 0]], "relaxed_in": "r²SCAN+U (U = 1.7 eV on Mn)", "starting_structure": "a calculated one from the Open Quantum Materials Database", "slab": {"atoms": 120, "thickness_A": 24.4, "surface_cell": {"a": 7.99, "b": 7.99, "gamma": 90.0}}}, "ground_state": {"method": "r²SCAN+U", "program": "dft", "energy_above_hull_meV_per_atom": 0, "magnetic_order": "antiferromagnetic"}, "notes_on_the_results": {"notes": ["Another cut of this face, which the learned potential puts about as low or lower, wasn't calculated to the end or failed a check."]}, "run_times": {"this_property": ["The learned potential PET-OMat, first guess at the structure, which DFT may not use (20 atoms): 10 s on 4 vCPUs (AMD EPYC).", "The learned potential PET-OMat, screening and relaxations of candidate slabs, 4 runs: from 3.2 min (at most 96 atoms, 1 face) to 14 min (at most 200 atoms, 7 faces) on 16 vCPUs (AMD EPYC), summing to 26 min.", "r²SCAN+U relaxation in a fixed cell, 8 runs (spin-polarised, cell with vacuum): from 70 s (60 atoms, 6 k-points, 6 steps) to 9.0 min (160 atoms, 6 k-points, 7 steps) on 16 vCPUs, summing to 29 min.", "r²SCAN+U single point, 17 runs (spin-polarised): from 19 s (40 atoms, 80 k-points) to 7.5 min (160 atoms, 9 k-points, cell with vacuum) on 16 vCPUs, summing to 40 min.", "r²SCAN+U single point, 3 runs (20 atoms, spin-polarised): from 17 s (48 k-points) to 33 s (60 k-points) on 4 vCPUs (AMD EPYC), summing to 79 s.", "r²SCAN+U single point with band energies, 4 runs (spin-polarised, cell with vacuum): from 7.2 min (100 atoms, 12 k-points, bands at 22 k-points) to 14 min (160 atoms, 9 k-points, bands at 14 k-points) on 16 vCPUs (AMD EPYC), summing to 42 min.", "r²SCAN+U single point with band energies (20 atoms, 32 k-points, bands at 1 k-point, spin-polarised): 18 s on 4 vCPUs (AMD EPYC).", "HSE06 single point (20 atoms, 32 k-points, spin-polarised): 24 s on 16 vCPUs (AMD EPYC).", "HSE06 single point, 4 runs (spin-polarised, cell with vacuum): from 4.0 min (60 atoms, 6 k-points) to 15 min (80 atoms, 9 k-points) on 16 vCPUs, summing to 41 min.", "Together these used 48 vCPU-hours.", "These runs were for 5 cuts of its faces together."]}}